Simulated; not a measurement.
{"formula": "Mg7Si4O14(OH)2", "space_group": "C2", "property": "the elastic constants, and the bulk, shear and Young's moduli, in a hybrid", "method": {"name": "small strains in a hybrid, starting from the crystal as relaxed in r²SCANh", "program": "dft", "run_in": "r²SCANh", "as_run": ["The DFT code strained the relaxed crystal in r²SCANh. Its stresses are corrected for a coarse k-mesh by runs of r²SCAN."], "by_quantity": ["elastic constant C₁₁, elastic constant C₁₂, elastic constant C₁₃, elastic constant C₃₃, elastic constant C₄₄, elastic constant C₆₆: r²SCANh; in the model cell's axes, which needn't be the real crystal's"], "in_general": "The crystal is strained slightly along each independent direction, in the hybrid that relaxed it and its own magnetic order. Each cell's atoms are relaxed on a coarse k-mesh, and r²SCAN's change of stress on a fine one corrects for that, except in a magnetic or correlated insulator, or where a strain nearly closes r²SCAN's gap. The moduli are Hill's means at 0 K. The DFT code relaxes the crystal and each strained cell's atoms, and gives the stresses. Our own scripts combine them and fit the constants.", "caveats": ["Real hydrous wadsleyite has its Mg vacancies mostly on one site, at random, with H on the O beside them. This is an ordered model of it."]}, "notes": ["The DFT code strained the relaxed crystal in r²SCANh. Its stresses are corrected for a coarse k-mesh by runs of r²SCAN."], "values": {"bulk_modulus_in_GPa": 150, "shear_modulus_in_GPa": 99, "Young's_modulus_in_GPa": 243}, "structure": {"cell": {"a": 10.163, "b": 11.568, "c": 5.654, "beta": 126.38}, "sites": [["Mg", "2a", 0, 0, 0], ["Mg", "2a", 0, 0.269, 0], ["Mg", "2b", 0, -0.0079, 0.5], ["Mg", "4c", 0.2212, 0.6343, 0.9799], ["Mg", "4c", 0.2282, 0.3785, -0.0498], ["H", "4c", 0.0665, 0.1691, 0.4103], ["Si", "4c", 0.137, 0.5054, 0.3819], ["Si", "4c", 0.134, 0.7611, 0.3885], ["O", "4c", 0.0106, 0.4004, 0.2513], ["O", "4c", 0.0044, 0.869, 0.2533], ["O", "4c", 0.0184, 0.1287, 0.7683], ["O", "4c", 0.0346, 0.6329, 0.2873], ["O", "4c", 0.2489, 0.5072, 0.2596], ["O", "4c", 0.251, 0.5089, 0.743], ["O", "4c", 0.241, 0.7545, 0.2635], ["O", "4c", 0.2475, 0.7599, 0.7488]], "relaxed_in": "r²SCANh", "starting_structure": "a guess, made by putting two H in place of one Mg in eight in wadsleyite from the Crystallography Open Database"}, "notes_on_the_results": {"notes": ["Elastic constants in GPa (atoms relaxed under strains of about 1%, x along a and y in the plane of a and b): C₁₁ = 273, C₁₂ = 68.9, C₁₃ = 91.3, C₂₂ = 309, C₂₃ = 76.1, C₃₃ = 298, C₄₄ = 95.2, C₅₅ = 98.2, C₆₆ = 90.1, C₁₅ = −23.1, C₂₅ = 13.0, C₃₅ = −13.8, C₄₆ = 2.8.", "A polycrystal, by Hill's mean: bulk modulus 150 GPa, shear modulus 98.6 GPa, Young's modulus 243 GPa, Poisson's ratio 0.23.", "Held at r²SCANh's lattice and not its own, and with its atoms relaxed, r²SCAN gives a bulk modulus of 152 GPa and a shear modulus of 98.3 GPa."]}, "run_times": {"this_calculation": ["r²SCAN relaxation in a fixed cell for the elastic constants, 9 runs (29 atoms, 72 k-points, 5 steps): 18 to 87 s each on 16 vCPUs, summing to 5.4 min.", "r²SCANh relaxation in a fixed cell for the elastic constants, 8 runs (29 atoms, 12 k-points): from 12 s (2 steps) to 24 s (3 steps) on 16 vCPUs, summing to 2.2 min.", "r²SCAN single point for the elastic constants, 8 runs (29 atoms, 12 k-points): 10 to 13 s each on 4 vCPUs (Intel Xeon), summing to 93 s.", "r²SCAN single point for the elastic constants, 8 runs (29 atoms, 72 k-points): 7 to 25 s each on 16 vCPUs, summing to 1.8 min.", "Together these used 2.6 vCPU-hours."]}}